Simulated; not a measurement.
{"film": "amorphous SnO₂", "guest": "Fe", "charge": "+3", "method": "Plane-wave PAW DFT in our DFT code, at Γ, in fixed periodic cells with one added atom of the guest. Many starts were proposed by a learned potential, and r²SCAN found every structure here, with a cutoff of 330 eV, coarse grids and a held total spin. Energies are single points at those structures, with a free spin and the program's search for lower electronic states, in r²SCAN, r²SCAN+rVV10 and PBEsol at 570 eV, and in HSE06 and DD-PBE0 at 510 eV. (The cutoffs are smooth, and the program's warnings quote their upper ends, 10% higher.) Another method may prefer another site, spin or path than r²SCAN's. DD-PBE0 is PBE0 with 1/ε∞ of exact exchange, here 0.23. A full shell with a wide gap was tested for a magnetic state only in r²SCAN. There is no spin–orbit coupling, and no thermal or zero-point term. A cell's highest filled and lowest empty Kohn–Sham levels are given where they lie at the guest, shifted for its images, which can put them outside the gap.", "cells": "The film is modelled by 6 periodic cells, with no surface, which were chosen from 8 for a low energy and a wide gap. First the learned potential PET-MAD-S 1.6 quenched them from the melt at a median rate of about 60 K/ps, with springs to keep hot anions from pairing. r²SCAN, in an earlier build of our DFT code, then aged each by keeping whichever of over 100 local disturbances lowered it, and r²SCAN+rVV10 relaxed it to zero stress. This record uses 2 of them.", "check_against_measurements": "This film and charge haven't been checked. In the method's main check, which it missed, singly charged ions' barriers in SiO₂ and As₂Se₃ were about a quarter too low. Six looser comparisons were from 56% too low to 31% too high, and four disputed or doubtful measurements were missed by factors of 2 to 9.", "known_errors": "Cells' barriers scatter by a median 21% of their mean. A missed chain leaves a barrier too high, and a missed site too low. Searched twice as hard from another seed, 11 barriers under 2.8 eV moved by a mean of 7% (37% at worst). Higher ones are usually too high: 11 moved by a mean of 12% (39% at worst), mostly downwards. The RPA, at r²SCAN's structures, differed from 113 full shells' barriers by a mean of 4%, and VASP's r²SCAN from 14 barriers by 1%. In cells four times as large, 9 barriers at charge +1 moved by a mean of 1.4%, and 3 other saddles weren't found again. Real films have rarer and deeper traps, and other defects, than a few small cells do.", "film_alone": {"atoms_in_a_cell": {"O": 70, "Sn": 35}, "density_g_per_cm3": 6.86, "r²SCAN_permittivity_at_Γ_as_a_median_of_three_cells": {"static": 14.66, "optical": 4.26}, "gap_at_Γ_eV": {"r²SCAN": 1.22, "r²SCAN+rVV10": 1.19, "PBEsol": 0.62, "HSE06": 2.26, "DD-PBE0": 2.8}}, "definitions": "A cell's barrier is the highest top on the lowest chain of hops found that takes the guest from its lowest site to a site at least 10 Å away, and counts from the lowest site. The search, in r²SCAN, pulled the guest from the low sites in many directions, ran elastic bands between some of them, converged the saddles that mattered, and relaxed to both sides of each. The other methods were run only at the first site and r²SCAN's one or two highest tops, so they can miss their own highest. It's that atom's own barrier, with no field and no other defect. The charge is the whole cell's, and the barrier has no correction for its images. The film's strain energy is that of its atoms as they stand, with the guest taken away, over the untouched film. Its lasting change compares the last site with the first, each emptied and relaxed. Two of the film's atoms count as bonded up to 0.33 Å over their covalent radii's sum, unless both are Si, Ge, B or P and they share two or more N, O or C neighbours. A bond is listed as broken or made only if their distance also changes by over 0.5 Å, and a metal's contacts with metals, Si or Ge aren't listed.", "this_charge's_mean_energy_over_the_stablest_at_mid-gap_eV": {"r²SCAN": 0.0, "HSE06": 0.0}, "methods_spread_percent_of_r²SCAN's": 12, "methods_agree_on_the_cells'_order": true, "by_cell": {"cell 1": {"search": "15 paths that a learned potential proposed, 475 pulls and 16 bands met 210 sites and 80 converged saddles, in 18,297 force calls, of which the last 4,788 gained little or nothing. It had gone on from a lower site that was found after it first ended.", "r²SCAN": {"lowest_site": {"film's_bonds_changed": {"broken": {"Sn–O": 3}, "made": {"Sn–O": 2}}, "neighbours_Å": "O 1.88, O 1.89, O 1.94, O 1.98, O 2.14", "guest's_Bader_charge_e": 1.83, "cell's_moment_μB": 5.0, "guest's_Hirshfeld_moment_μB": 4.06, "highest_filled_level": {"over_the_film's_valence_edge_eV": -0.53, "share_on_the_guest": 0.31}, "film's_strain_energy_eV": 3.77, "atoms_within_3.6_Å_of_the_guest_xyz": "O -1.13 0.22 1.49; O 0.85 1.62 0.49; O 0.94 -1.69 0.15; O -1.25 0.00 -1.53; O 1.35 0.44 -1.61; O 2.09 -0.40 2.01; Sn -0.60 2.46 1.63; Sn -0.26 1.05 -2.90; Sn 2.44 -1.31 -1.42; O -2.00 2.51 0.15; Sn 2.61 1.82 -0.57; Sn -2.81 -0.83 1.60; Sn 1.51 -2.26 2.21; O 3.53 0.02 -0.25; Sn 0.14 -3.52 -0.54"}, "highest_top": {"distance_from_the_lowest_site_Å": 7.5, "film's_bonds_changed_since_then": {"broken": {"Sn–O": 5}, "made": {"Sn–O": 3}}, "neighbours_Å": "O 1.84, O 1.86, O 1.94, O 2.14, O 2.19, Sn 2.64", "guest's_Bader_charge_e": 1.73, "cell's_moment_μB": 5.0, "guest's_Hirshfeld_moment_μB": 3.91, "highest_filled_level": {"over_the_film's_valence_edge_eV": -0.26, "share_on_the_guest": 0.32}, "film's_strain_energy_eV": 4.84, "atoms_within_3.6_Å_of_the_guest_xyz": "O 1.30 0.23 -1.28; O -1.22 0.23 1.39; O -1.09 -0.83 -1.37; O 1.38 -0.80 1.42; O -0.71 2.00 -0.56; Sn -0.15 2.25 1.36; O -0.66 -2.52 0.48; Sn 0.76 -1.68 -1.98; Sn -2.55 -1.19 0.39; O 1.94 2.36 0.52; O 2.17 -2.17 -0.64; Sn 2.57 1.78 -1.39; O 1.09 1.65 2.86; Sn 0.82 -2.99 1.77; Sn 0.99 -0.29 3.44"}, "hops": [{"top_eV": 2.41, "neighbours_at_the_top_Å": "O 1.81, O 1.83, O 1.89, O 2.16", "next_site_eV": 0.42, "neighbours_there_Å": "O 1.84, O 1.93, O 2.00, O 2.08, O 2.12, O 2.57", "guest_moves_Å": 3.6, "film's_largest_move_Å": 1.5, "lesser_sites_passed": 2}, {"top_eV": 1.99, "neighbours_at_the_top_Å": "O 1.81, O 1.82, O 2.09, O 2.15, O 2.34, O 2.46", "next_site_eV": 0.83, "neighbours_there_Å": "O 1.89, O 1.93, O 1.96, O 1.99, O 2.23, O 2.37", "guest_moves_Å": 4.4, "film's_largest_move_Å": 1.5, "lesser_sites_passed": 5}, {"top_eV": 1.78, "neighbours_at_the_top_Å": "O 1.82, O 1.87, O 1.92, O 2.04", "next_site_eV": 0.76, "neighbours_there_Å": "O 1.88, O 1.97, O 2.00, O 2.05, O 2.07, O 2.15", "guest_moves_Å": 2.6, "film's_largest_move_Å": 0.8, "lesser_sites_passed": 4}, {"top_eV": 2.72, "neighbours_at_the_top_Å": "O 1.86, O 1.91, O 1.96, O 2.02", "next_site_eV": 1.18, "neighbours_there_Å": "O 1.82, O 1.82, O 1.85, O 1.88", "guest_moves_Å": 3.8, "film's_largest_move_Å": 1.7, "lesser_sites_passed": 4}, {"top_eV": 2.8, "neighbours_at_the_top_Å": "O 1.84, O 1.86, O 1.94, O 2.14, O 2.19, Sn 2.64", "next_site_eV": 1.18, "neighbours_there_Å": "O 1.87, O 1.93, O 1.95, O 1.97, O 2.05", "guest_moves_Å": 5.2, "film's_largest_move_Å": 1.6, "lesser_sites_passed": 9}, {"top_eV": 2.12, "neighbours_at_the_top_Å": "O 1.74, O 1.86, O 1.90, O 2.05, O 2.53", "next_site_eV": 1.16, "neighbours_there_Å": "O 1.70, O 1.76, O 1.86, O 1.99, O 2.13, O 2.46", "guest_moves_Å": 3.2, "film's_largest_move_Å": 1.3, "lesser_sites_passed": 4}], "film's_bonds_changed_at_the_end": {"broken": {"Sn–O": 6}, "made": {"Sn–O": 7}}, "lasting_change_in_the_film_eV": -0.11}}, "cell 2": {"search": "25 paths that a learned potential proposed, 654 pulls and 34 bands met 454 sites and 101 converged saddles, in 36,169 force calls, of which the last 384 gained little or nothing. It had gone on from a lower site that was found after it first ended.", "r²SCAN": {"lowest_site": {"film's_bonds_changed": {"broken": {"Sn–O": 31}, "made": {"Sn–O": 31}}, "neighbours_Å": "O 1.83, O 1.83, O 1.86, O 1.87", "guest's_Bader_charge_e": 1.8, "cell's_moment_μB": 5.0, "guest's_Hirshfeld_moment_μB": 4.02, "highest_filled_level": {"over_the_film's_valence_edge_eV": -0.53, "share_on_the_guest": 0.3}, "film's_strain_energy_eV": 3.05, "atoms_within_3.6_Å_of_the_guest_xyz": "O -1.45 -1.06 0.30; O 1.46 -0.15 1.11; O 0.80 -1.07 -1.29; O -0.06 1.77 -0.61; O -0.96 0.15 2.91; Sn 3.13 0.20 -0.18; O -2.73 0.66 -1.54; Sn 0.99 3.00 0.71; Sn -2.08 -1.40 2.21; O 0.19 0.97 -3.28; Sn -1.43 2.09 -2.31; Sn -1.99 -2.71 -0.75; O 2.76 2.07 0.19; Sn 0.66 -1.01 -3.32; O 1.36 2.09 2.51; O -0.74 3.02 1.73; Sn 1.69 -2.98 -1.02; O -1.29 -2.00 -2.70"}, "highest_top": {"distance_from_the_lowest_site_Å": 5.9, "film's_bonds_changed_since_then": {"broken": {"Sn–O": 9}, "made": {"Sn–O": 7}}, "neighbours_Å": "O 1.77, O 1.94, O 1.98, O 2.04, O 2.40, O 2.56", "guest's_Bader_charge_e": 1.78, "cell's_moment_μB": 5.0, "guest's_Hirshfeld_moment_μB": 4.01, "highest_filled_level": {"over_the_film's_valence_edge_eV": -0.23, "share_on_the_guest": 0.35}, "film's_strain_energy_eV": 4.23, "atoms_within_3.6_Å_of_the_guest_xyz": "O 0.34 -0.05 -1.74; O -0.70 -0.44 1.75; O -1.79 0.68 -0.50; O 1.92 0.32 0.60; O 0.58 2.26 0.55; O -1.10 -2.30 -0.21; Sn 0.68 1.03 2.47; O 1.36 -2.47 0.81; Sn -1.24 1.25 -2.38; Sn -2.65 -1.14 -0.89; Sn -0.49 -2.47 1.87; Sn 2.49 2.15 -0.32; O -1.14 2.04 2.51; Sn 2.94 -1.27 1.29; O 1.80 -0.64 2.98"}, "hops": [{"top_eV": 2.3, "top_is": "the highest point of a pull or a band, as no saddle converged", "neighbours_at_the_top_Å": "O 1.81, O 1.96, O 1.97, O 1.99, O 2.28", "next_site_eV": 1.62, "neighbours_there_Å": "O 1.81, O 1.92, O 1.93, O 1.97, O 2.19", "guest_moves_Å": 3.0, "film's_largest_move_Å": 1.5, "lesser_sites_passed": 4}, {"top_eV": 3.12, "neighbours_at_the_top_Å": "O 1.80, O 1.84, O 2.02, O 2.21, O 2.49", "next_site_eV": 2.28, "neighbours_there_Å": "O 1.81, O 1.91, O 1.91, O 2.14, O 2.31", "guest_moves_Å": 2.5, "film's_largest_move_Å": 0.4}, {"top_eV": 3.38, "neighbours_at_the_top_Å": "O 1.77, O 1.94, O 1.98, O 2.04, O 2.40, O 2.56", "next_site_eV": 1.07, "neighbours_there_Å": "O 1.87, O 1.91, O 1.93, O 2.01, O 2.21", "guest_moves_Å": 4.7, "film's_largest_move_Å": 2.3, "lesser_sites_passed": 9}, {"top_eV": 2.01, "neighbours_at_the_top_Å": "O 1.83, O 1.83, O 1.88", "next_site_eV": 0.14, "neighbours_there_Å": "O 1.88, O 1.91, O 1.94, O 1.94, O 2.55", "guest_moves_Å": 1.8, "film's_largest_move_Å": 1.0}, {"top_eV": 1.08, "neighbours_at_the_top_Å": "O 1.82, O 1.83, O 1.83", "next_site_eV": 0.16, "neighbours_there_Å": "O 1.88, O 1.92, O 1.93, O 2.05, O 2.19", "guest_moves_Å": 1.7, "film's_largest_move_Å": 0.7}, {"top_eV": 3.29, "neighbours_at_the_top_Å": "O 1.78, O 1.81, O 1.91, O 2.02", "next_site_eV": 2.24, "neighbours_there_Å": "O 1.83, O 1.85, O 2.03, O 2.10, O 2.13", "guest_moves_Å": 4.6, "film's_largest_move_Å": 1.1, "lesser_sites_passed": 2}], "film's_bonds_changed_at_the_end": {"broken": {"Sn–O": 18}, "made": {"Sn–O": 17}}, "lasting_change_in_the_film_eV": -0.18}}}, "doubts": ["Some of these results are doubtful; see the notes after them."], "notes_on_the_results": {"doubts": ["At the highest top in cell 1, the state in PBEsol has a moment of about 3 μB, but the structure was found with 5.", "The search in cell 2 was still finding lower chains or sites near its end."]}, "run_times": ["further relaxations at one charge, in r²SCAN at the searches' cutoff, in our DFT code, 2 runs (106 atoms): 128 to 134 s each on one H100.", "a stretch of the search for hops, in r²SCAN at the searches' cutoff, in our DFT code, 9 runs (106 atoms): 543 to 2,438 s each on one H100.", "searches for saddles and their ends with a learned potential, and not DFT, 8 runs (106 atoms): 245 to 683 s each on one shared H100.", "saddles from proposed paths, in r²SCAN at the searches' cutoff, in our DFT code, 4 runs (106 atoms): 210 to 390 s each on one H100.", "bands that could complete a lower chain, in r²SCAN at the searches' cutoff, in our DFT code, 4 runs (106 atoms): 58 to 89 s each on one H100.", "relaxations of the film with the guest taken out, in r²SCAN at the searches' cutoff, in our DFT code, 4 runs (105 atoms): 204 to 608 s each on 4 vCPUs (AMD EPYC 9755).", "single points in r²SCAN, with the search for lower states, in our DFT code, 9 runs (105 to 106 atoms): 49 to 1,073 s each on 8 vCPUs (AMD EPYC 9755).", "single points in r²SCAN, then r²SCAN+rVV10, then PBEsol, with the search for lower states, in our DFT code, 6 runs (106 atoms): 310 to 433 s each on 8 vCPUs (AMD EPYC 9755).", "single points in HSE06, then DD-PBE0, with the search for lower states, in our DFT code, 6 runs (106 atoms): 27 to 45 s each on one H100."]}